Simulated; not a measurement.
{"formula": "In5Ga3", "space_group": "Cmmm", "property": "Bader charges", "method": {"name": "r²SCAN, with Bader's analysis of the density", "program": "our DFT code", "known_error": "In our tests on over 100 crystals, our DFT code's and VASP's mean charges of an element differed by 0.01 e in the median, and by about 0.3 e at most, in perchlorates, where our DFT code's match a calculation with all the electrons."}, "notes": ["Sites are numbered by element in the order of the structure's list, and are given only where an element's atoms differ by 0.05 e or more.", "A Bader charge is not an oxidation state: in a salt it's usually smaller, and in an alloy it also counts how the atoms share the space.", "Our own script averages the atoms' charges, and gives any maximum of the density on a bond between two like atoms of a non-metal or metalloid to those atoms.", "Electrons between the atoms, as in an electride, count as an atom's unless the density has a maximum there."], "values": {"mean_charges_e": {"In": 0.03, "Ga": -0.05}, "charges_of_unlike_sites_e": {"In1": 0.0, "In2": 0.06, "In3": 0.0}, "mean_basin_volumes_Å3": {"In": 25.5, "Ga": 19.2}}, "structure": {"cell": {"a": 4.338, "b": 4.711, "c": 18.147}, "sites": [["In", "2a", 0, 0, 0], ["In", "4k", 0, 0, 0.2821], ["In", "4l", 0, 0.5, 0.1413], ["Ga", "2d", 0, 0, 0.5], ["Ga", "4l", 0, 0.5, 0.403]], "relaxed_in": "r²SCAN", "starting_structure": "a calculated one from the Alexandria database"}, "ground_state": {"method": "r²SCAN", "program": "our DFT code", "energy_above_hull_meV_per_atom": 78, "magnetic_order": "none"}, "run_times": {"this_property": ["Our DFT code, r²SCAN single point with Bader charges (8 atoms, 484 k-points): 24 s on 4 vCPUs (AMD EPYC)."]}}